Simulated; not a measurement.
{"formula": "Ag2C2O5", "space_group": "P1", "property": "spin–orbit splittings at the band edges", "method": {"name": "r²SCAN with spin–orbit coupling", "program": "dft", "known_error": "In our tests on 11 semiconductors with no atom heavier than tellurium, r²SCAN's split-off energies were typically 5% under the measured ones (in Carrier and Wei, arXiv:cond-mat/0403409), while its gaps are usually too narrow, and its spin splittings have had only one test against measurement (Sakano et al., arXiv:1205.3005)."}, "notes": ["The bands, and so the gap, were made self-consistent with spin–orbit coupling, with no atom moved.", "Coordinates of k are in the reciprocal axes of the conventional cell.", "The remaining notes are on the crystal's structure and ground state.", "r²SCAN puts Cu's and Ag's filled d levels too high, so such a compound's gap is typically 0.8 to 1.5 eV too narrow, and can close."], "caution": "The crystal's structure or ground state is in some doubt; see the notes after the results.", "structure": {"cell": {"a": 3.791, "b": 5.283, "c": 5.696, "alpha": 75.92, "beta": 96.84, "gamma": 88.52}, "sites": [["Ag", "1a", 0, 0, 0], ["Ag", "1a", 0.2675, 0.2363, 0.3981], ["C", "1a", 0.3865, 0.5091, 0.8612], ["C", "1a", 0.6874, 0.7071, 0.5007], ["O", "1a", 0.217, 0.5777, 1.0126], ["O", "1a", 0.4921, 0.7223, 0.6932], ["O", "1a", 0.453, 0.2805, 0.8475], ["O", "1a", 0.7106, 0.9319, 0.3659], ["O", "1a", 0.8074, 0.4953, 0.4831]], "relaxed_in": "r²SCAN", "starting_structure": "a calculated one from the Alexandria database"}, "values": {"r²SCAN_gap_without_the_coupling_eV": 2.24, "r²SCAN_gap_with_the_coupling_eV": 2.2, "valence_top_at": "near k = (0, 0.04, −0.33)", "conduction_bottom_at": "Γ", "valence_spin_splitting_meV": 15, "conduction_spin_splitting_meV": 0, "conduction_spin_splitting_coefficient_α_eV_Å": "under 0.05"}, "ground_state": {"method": "r²SCAN", "program": "dft", "energy_above_hull_meV_per_atom": 80, "magnetic_order": "none"}, "notes_on_the_results": {"notes": ["Without the coupling, neither edge is a threefold level that lies clear of the other bands, so no split-off energy is given.", "Spins at the valence edge: the band's two branches lie 15 meV apart. The edge lies 0.185 Å⁻¹ from the zone-boundary point k = (0, 0, 0.5), where time reversal makes them meet, and 8.3 meV higher than the band there. Near that point they part by 2αk, with α of 0.12 eV Å roughly along [1 −1 0] and 0.05 across it. But the edge lies in a direction in which they part far less, so it has been moved by something else, and no linear coefficient describes it.", "Spins at the conduction edge: the band's two branches lie within 1 meV of each other. Near Γ they have no splitting that is linear in k, or one with a coefficient under 0.05 eV Å. The fit gives about 0.009, which is too small to be resolved here.", "The remaining notes are on the crystal's structure and ground state.", "The crystal's relaxation moved far from the starting structure."]}, "run_times": {"this_property": ["r²SCAN+SOC single point with band energies (9 atoms, 90 k-points, with a search for the band edges over many further k-points): 19 s on 16 vCPUs (AMD EPYC)."]}}